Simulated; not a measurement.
{"formula": "Sr3CaY3Se8", "space_group": "R-3m", "property": "plasma frequency and Fermi velocity", "method": {"name": "r²SCAN+rVV10", "program": "The DFT code and BoltzTraP2 26.3.1", "known_error": "In our tests on 28 metals, its plasma frequencies missed the measured ones by 13% in the median and were mostly too high, most of all in the magnets Fe and FeSn, at 1.7 and 2.6 times the measured."}, "notes": ["BoltzTraP2 interpolated the bands from 146 irreducible k-points. The sums over the Fermi surface are at 300 K, without spin–orbit coupling. The plasma frequency is Drude's, unscreened. All electrons are taken to have one mean free path λ, which isn't calculated. Correlations that make electrons heavier are left out."], "structure": {"cell": {"a": 8.318, "c": 21.102}, "sites": [["Sr", "9d", 0.5, 0, 0.5], ["Ca", "3a", 0, 0, 0], ["Y", "9e", 0.5, 0, 0], ["Se", "6c", 0, 0, 0.2564], ["Se", "18h", 0.1629, 0.8371, 0.5899]], "relaxed_in": "r²SCAN+rVV10", "starting_structure": "a calculated one from the Alexandria database"}, "values": {"plasma_frequency_eV": 2.41, "rms_fermi_velocity_1e5_m_per_s": 5.35, "resistivity_times_mean_free_path_1e-16_ohm_m2": 45.6, "lowest_plasma_frequency_eV": 2.32, "highest_plasma_frequency_eV": 2.45, "resistivity_times_mean_free_path_along_best_axis_1e-16_ohm_m2": 44.5, "resistivity_times_mean_free_path_along_worst_axis_1e-16_ohm_m2": 48.1}, "ground_state": {"method": "r²SCAN+rVV10", "program": "dft", "energy_above_hull_meV_per_atom": 46, "magnetic_order": "none"}, "notes_on_the_results": {"notes": ["The plasma frequency is 2.45 eV in the ab plane and 2.32 along c, with a root mean square of 2.41. On their own k-mesh, these sums have 0.22 states per eV and atom at the Fermi level.", "The resistivity times λ is 44.5 × 10⁻¹⁶ Ω m² in the ab plane and 48.1 along c, with a harmonic mean of 45.6.", "The remaining notes are on the crystal's structure and ground state.", "The ground state's Fermi level lies about 0.6 eV above a gap of about 1.6 eV, with 1 electron between them for every 15 atoms."]}, "run_times": {"this_property": ["r²SCAN+rVV10 single point with band energies, 5 runs (15 atoms, 5×5×5 k-mesh): from 8 s (bands at 32 k-points) to 1.7 min (bands at 320 k-points) on 16 vCPUs, summing to 3.2 min.", "BoltzTraP2, band interpolation and Boltzmann transport, 3 runs (15 atoms, 3 bands): from 3 s (32 irreducible k-points) to 3 s (146 irreducible k-points) on 4 vCPUs (AMD EPYC), summing to 9 s.", "Together these used 51 vCPU-minutes."]}}